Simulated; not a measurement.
{"formula": "NbOTe4Cl4", "space_group": "P-1", "property": "relaxed structure and formation energy", "method": {"name": "r²SCAN+rVV10", "program": "dft", "known_error": "On crystals of molecules or chains in our tests, it missed measured formation enthalpies by 0.07 eV per atom and volumes by 3% on average. Its competing phases and elements may have used any of our builds. Put on one zero, their energies agreed within 0.13 meV per atom in nine of ten, but about one magnetic run in fifty ended in another state."}, "notes": ["DFT took every step of the relaxation. No distortion of lower symmetry was looked for, except any that an order of spins or orbitals brings, so the crystal may be unstable against one.", "The values with spin–orbit coupling rest on a further run, with no atom moved. All the others leave it out.", "The hull is built from a list of measured and predicted phases of these elements, in the same method. Most of those were relaxed by a learned potential and then loosely by DFT, which in a few left the potential's cell as it was.", "In our tests the cohesive energies of 22 transition metals missed by 0.4 eV per atom on average, and a compound carries its elements' errors in proportion.", "A label such as Nb1 counts that element's sites, in the structure's order.", "The formation energy is relative to bcc Nb, O₂ molecules, trigonal Te and Cl₂ molecules.", "Our list of phases has no other structure of this formula, so none was compared."], "caution": "Some of these results are doubtful; see the notes after them.", "values": {"formation_energy_eV_per_atom": -1.09, "energy_above_hull_meV_per_atom": 4, "cohesive_energy_eV_per_atom": 3.58, "band_gap_eV": 0.77, "gap_is_direct": true, "least_direct_gap_eV": 0.77, "density_g_per_cm3": 4.37, "volume_Å3_per_atom": 28.89, "magnetic_order": "none", "formation_energy_with_spin_orbit_eV_per_atom": -1.094, "band_gap_with_spin_orbit_eV": 0.77, "least_direct_gap_with_spin_orbit_eV": 0.79, "dimensions_of_bonding": 1, "is_polar": false, "nearest_neighbours_Å": {"Nb–O": 1.77, "Nb–Cl": 2.37, "Te–Te": 2.66}, "neighbours": {"Nb1 and Nb2": "2 O (1 at 1.77 and 1 at 2.14 Å) (178° apart) and 4 Cl at 2.37 to 2.44 Å [NbO₂Cl₄ octahedron, uneven bonds, angles 83 to 96°]", "O1 and O2": "2 Nb (1 at 1.77 and 1 at 2.14 Å) (172 to 173° apart)", "Te1, Te2, Te4, Te5, Te6 and Te8": "2 Te at 2.66 to 2.89 Å (89 to 103° apart)", "Te3 and Te7": "3 Te at 2.73 to 2.89 Å", "Cl1, Cl2, Cl3, Cl4, Cl5, Cl6, Cl7 and Cl8": "1 Nb at 2.37 to 2.44 Å"}, "shortest_distances_of_other_pairs_Å": {"Nb–Nb": 3.9}, "lowest_mixture_of_other_formulas": [{"formula": "NbOCl3", "space_group": "P-42_1m", "share_of_atoms": 0.5, "formation_energy_eV_per_atom": -1.979, "structure_is_from": "the Materials Project"}, {"formula": "Te3Cl2", "space_group": "P2_1/c", "share_of_atoms": 0.25, "formation_energy_eV_per_atom": -0.421, "structure_is_from": "the Materials Project"}, {"formula": "Te", "share_of_atoms": 0.25}], "energy_above_that_mixture_meV_per_atom": 4}, "measured": ["Measured at 200 K: a = 7.867 Å, b = 12.049 Å, c = 12.481 Å, α = 80.85°, β = 82.17° and γ = 78.84° (Feldmann and Freudenmann, Acta Crystallographica C, 2012; COD 2018695). The relaxed volume is 1.4% larger. In the measured cell, the relaxed fractional coordinates put every atom within 0.15 Å of its measured place. One Nb atom's nearest O in the measured crystal lies at 1.70 Å, and in the relaxed one those two lie 1.77 Å apart. Either the calculation or the measurement may be at fault, since published coordinates are often much less sure than the cell.", "Measured: volume 28.48 Å³/atom (200 K, diffraction)."], "structure": {"cell": {"a": 7.804, "b": 12.143, "c": 12.643, "alpha": 80.82, "beta": 82.1, "gamma": 79.49}, "sites": [["Nb", "2i", 0.0582, 0.2622, 0.2736], ["Nb", "2i", 0.4409, 0.7364, 0.7305], ["O", "2i", 0.1701, 0.727, 0.7287], ["O", "2i", 0.3356, 0.2522, 0.2711], ["Te", "2i", 0.0796, 0.7494, 0.0775], ["Te", "2i", 0.2156, 0.7686, 0.3869], ["Te", "2i", 0.2352, 0.3437, 0.8782], ["Te", "2i", 0.2294, 0.1517, 0.6453], ["Te", "2i", 0.252, 0.6233, 0.2396], ["Te", "2i", 0.2705, 0.3631, 0.6537], ["Te", "2i", 0.4315, 0.9286, 0.2789], ["Te", "2i", 0.4819, 0.142, 0.9191], ["Cl", "2i", 0.0397, 0.3754, 0.4129], ["Cl", "2i", 0.0812, 0.4238, 0.1363], ["Cl", "2i", 0.086, 0.0941, 0.3993], ["Cl", "2i", 0.1462, 0.1437, 0.1304], ["Cl", "2i", 0.3236, 0.878, 0.8464], ["Cl", "2i", 0.3896, 0.8854, 0.581], ["Cl", "2i", 0.433, 0.5947, 0.8824], ["Cl", "2i", 0.4914, 0.5984, 0.6088]], "relaxed_in": "r²SCAN+rVV10", "before_relaxation": {"source": "a measured one from the Crystallography Open Database", "space_group": "P-1", "cell": {"a": 7.867, "b": 12.049, "c": 12.481, "alpha": 80.85, "beta": 82.17, "gamma": 78.84}, "sites": [["Nb", "2i", 0.0557, 0.2583, 0.2737], ["Nb", "2i", 0.4428, 0.741, 0.7316], ["O", "2i", 0.1645, 0.731, 0.7293], ["O", "2i", 0.3437, 0.2492, 0.27], ["Te", "2i", 0.0716, 0.7487, 0.0809], ["Te", "2i", 0.2177, 0.7686, 0.3875], ["Te", "2i", 0.235, 0.3462, 0.8777], ["Te", "2i", 0.2429, 0.1582, 0.6412], ["Te", "2i", 0.2477, 0.6225, 0.241], ["Te", "2i", 0.2757, 0.37, 0.6539], ["Te", "2i", 0.4317, 0.9234, 0.2811], ["Te", "2i", 0.4838, 0.1484, 0.9176], ["Cl", "2i", 0.0394, 0.373, 0.4129], ["Cl", "2i", 0.0824, 0.4186, 0.1385], ["Cl", "2i", 0.0908, 0.0927, 0.4022], ["Cl", "2i", 0.1504, 0.1386, 0.1314], ["Cl", "2i", 0.3216, 0.8822, 0.8482], ["Cl", "2i", 0.383, 0.8893, 0.5838], ["Cl", "2i", 0.431, 0.5993, 0.8827], ["Cl", "2i", 0.4908, 0.603, 0.6088]]}}, "notes_on_the_results": {"notes": ["Through its 2 O and 4 Cl, each Nb shares corners with 2 Nb (Nb–O–Nb 172 to 173°). That count leaves out Te.", "The strongest bonds, judged by their lengths, form chains, and the shortest contact between those is Te–Cl at 3.32 Å.", "Started from a learned potential's guess instead, DFT ends with 20 of the 40 atoms over 0.15 Å from the places that are given, by up to 0.68 Å for Te, in a cell that is strained by up to 2%. That is 42 meV lower for all 40 atoms together, though on another k-mesh.", "The relaxed crystal is itself among the listed phases, one from the Materials Project, and the Materials Project or the COD lists a sample in its space group.", "No moments survive from a start with parallel spins.", "The band gap is direct, at the zone-boundary point k = (0, 0.5, 0.5). The valence bands are as high at the zone-boundary point k = (0, 0.5, 0), to within 0.01 eV. Here k is in the reciprocal axes of the conventional cell.", "At its size, the gap in r²SCAN+rVV10 is typically 20 to 40% too narrow, by our tests, and can be under half the real one."]}, "run_times": {"relaxation_and_ground_state": ["The learned potential PET-MAD, first guess at the structure, which DFT may not use (40 atoms): 29 s on 4 vCPUs (AMD EPYC).", "r²SCAN+rVV10 single point, 6 runs (40 atoms): from 11 s (12 k-points) to 36 s (48 k-points) on 16 vCPUs (AMD EPYC), summing to 2.7 min.", "r²SCAN+rVV10 relaxation, 5 runs (40 atoms): from 28 s (40 k-points, 2 steps) to 2.4 min (18 k-points, 11 steps) on 16 vCPUs, summing to 5.9 min.", "r²SCAN+rVV10 single point with band energies, 2 runs (40 atoms, 24 k-points): 33 s (bands at 16 k-points) and 2.6 min (bands at 84 k-points) on 16 vCPUs.", "r²SCAN+rVV10+SOC single point with band energies (40 atoms, 12 k-points, bands at 10 k-points): 64 s on 16 vCPUs (AMD EPYC).", "Together these used 3.5 vCPU-hours."]}}